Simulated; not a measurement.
{"material": "amorphous SiO₂/largely crystalline HfO₂ with an oxide layer of 50% Dy and 50% La, at 3.6×10¹⁴ cations/cm²", "family": "thinner and thicker dipole layers between amorphous silica and largely crystalline hafnia", "design": {"dopant": "La", "codopant": "Dy", "share": 50, "cations": 4}, "added_cations_1e14_per_cm2": {"Dy": 1.81, "La": 1.81}, "method": "Learned potentials made this structure. NEP89 quenched the two films, and PET-MAD relaxed them, and then, with every mass set to 25 u, melted the middle of the stack at 5000 K, held it at 3200 K for 4.5 ps, cooled it to 1400 K in 9 ps and then to 100 K, and relaxed it. r²SCAN in our DFT code at 500 eV (PAW, Γ point, dipole correction) then relaxed it for up to 12 steps, towards 0.12 eV/Å. Atoms tagged 0 stayed where the potentials put them, and those tagged 2 moved as one body. The undoped stacks' and crystalline oxides' values were calculated beforehand in our DFT code, with the same PAW files. A threshold shift is the vacuum step of a blank, which is the same stack with a layer of HfO₂, less this stack's. The learned potential is poor for open 4f shells, so it melted Y in place of Dy, and only the DFT relaxation tells the two apart. There Dy is trivalent, with its 4f electrons held in the core, so their levels are left out of the gap. The blank's layer has as many cations as this one. What HSE06 adds to the blank is taken from a blank with eight. No cell was tested for whether bonds still join the silica to the hafnia.", "check_against_measurements": "At this dose the method failed its check. With La, Al and Y, mean shifts from the blank were 0.165 V off, where predicting no shift gives 0.166, though the three came out in the measured order. From the stack with no layer, which wasn't the check's zero, they were 0.05 V off. The measured values were interpolated or scaled from other doses, and the other elements and quantities are unchecked at this one. Measured with Dy alone, in other stacks: about −0.25 V from a 1 nm cap, of which an unknown share reached the interface (Van Elshocht et al., Journal of Vacuum Science and Technology B 27, 209, 2009). Measured with La alone, in other stacks: −55 mV for each 10¹⁴/cm² (Suarez-Segovia et al., IEEE Electron Device Letters), and −0.35 V from a cap of unknown dose (Sato et al., VLSI Symposium 2008).", "limits": "There is no silicon channel, gate metal or fixed charge, and the layer was put at the interface by hand. The potentials have no explicit long-range electrostatics. PET-MAD's energies favour large dipoles more than r²SCAN's do, so it probably exaggerates differences between layers. The slab's free faces can set its gap. The melt's height is fixed by an assumed volume for each oxide, which the added thickness mostly repeats.", "note": "This is one small glass. Its step scatters from glass to glass by 0.6 to 1.2 V, depending on the layer, so only the mean of many is a prediction. A state's shares are as our DFT code divides it among the atoms, and another division would give other shares.", "caution": "Some of these results are doubtful; see the notes after them.", "zero_of_the_shifts": "The blank only adds HfO₂ to HfO₂, which should shift nothing, yet its vacuum step lies 0.21 ± 0.05 V from that of the stack with no layer, for an unknown cause. So the zero of these shifts is unsure by about that much, and those from the blank were mostly more negative than the measured ones.", "threshold_shift_of_all_cells_V": {"mean": -0.312, "standard_error": 0.072, "cells": 128, "mean_from_the_stack_with_no_layer": -0.099}, "r2SCAN": {"vacuum_step_hafnia_less_silica_eV": -1.76, "slab_gap_eV": 4.165, "highest_filled_state_shares": {"Si": 0.03, "O": 0.95, "Hf": 0.0, "La": 0.0, "Dy": 0.01}, "lowest_empty_state_shares": {"Si": 0.0, "O": 0.4, "Hf": 0.6, "La": 0.0, "Dy": 0.0}, "threshold_shift_V": 0.426, "largest_force_left_eV_per_angstrom": 0.092, "dopants": {"Dy": {"effective_coordination_number": 5.52, "oxygen_bond_angstrom": 2.236, "share_of_its_oxygens_on_Si": 0.64, "share_of_its_oxygens_on_Hf": 0.73}, "La": {"effective_coordination_number": 4.87, "oxygen_bond_angstrom": 2.435, "share_of_its_oxygens_on_Si": 0.89, "share_of_its_oxygens_on_Hf": 0.67}}, "Si_O_Si_bridges": 38, "oxygens_on_one_Si": 20, "O_O_bonds": 0}, "structure_from_the_learned_potentials": {"cell_angstrom": [10.5, 10.5, 28.0], "elements": "Si O O Si Si O O O O Si O O O Si O Si O Si O O O O Si O Si Si Si Si O O Si O O O Si Si Si Si O O O O Si O O O Si O O O O O O O O Si O O O O O O O O O Si O Si O Si O Si O O O Hf O O Hf O Hf Hf Hf O O Hf Hf O Hf O O O Hf O Hf O O O O O Hf Hf O O Hf O Hf O O O O O O Hf Hf O O Hf O O O O O Hf O Hf O O O Hf O Hf O O O Hf Hf O O Hf O O O O O O O O O La Dy O Dy La", "tags": "0111101011101010110111000111001100110100100001010011111111011110001000012122112121212112222112111121222122111121111221221211222222122112121121211111111111", "positions_angstrom": [[6.169, 8.598, 8.427], [2.203, 0.836, 18.927], [9.767, 3.107, 9.798], [4.486, 6.033, 15.298], [7.306, 7.074, 15.96], [3.147, 6.063, 6.668], [3.462, 6.567, 14.202], [7.966, 6.501, 5.925], [5.572, 8.037, 9.864], [7.89, 8.736, 12.497], [9.671, 4.311, 12.286], [3.481, 0.656, 8.088], [7.34, 8.285, 17.107], [1.668, 5.991, 7.358], [6.038, 10.23, 15.549], [1.436, 3.488, 6.059], [1.83, 10.174, 15.395], [3.399, 0.059, 15.06], [7.749, 8.847, 8.619], [3.957, 2.976, 11.921], [4.963, 1.22, 10.101], [3.868, 9.2, 14.257], [9.06, 3.06, 6.405], [9.16, 4.525, 7.049], [2.323, 1.757, 8.276], [9.446, 4.461, 10.666], [6.484, 4.48, 11.059], [0.07, 6.956, 9.273], [2.502, 4.258, 5.046], [5.231, 5.897, 5.268], [8.834, 9.383, 9.672], [9.38, 8.213, 12.876], [0.892, 1.212, 8.797], [1.892, 6.64, 8.838], [5.432, 7.392, 11.362], [0.327, 3.412, 15.47], [6.396, 6.218, 6.412], [7.374, 0.234, 14.841], [6.425, 4.864, 7.349], [9.197, 1.808, 7.438], [7.491, 9.963, 13.436], [5.918, 7.503, 7.268], [6.14, 3.351, 6.772], [2.119, 2.193, 6.723], [5.834, 2.175, 7.842], [3.008, 2.825, 9.347], [3.899, 4.96, 5.696], [6.625, 7.749, 12.42], [10.445, 3.09, 5.464], [4.702, 3.563, 6.023], [3.773, 5.911, 16.808], [8.52, 7.048, 14.978], [10.401, 5.77, 10.368], [9.373, 1.277, 12.471], [5.571, 5.782, 11.381], [4.293, 2.71, 10.398], [5.545, 3.699, 10.007], [9.127, 0.452, 9.552], [7.493, 2.953, 5.89], [1.578, 8.09, 13.301], [8.037, 9.321, 11.034], [10.247, 8.486, 9.725], [1.631, 4.35, 15.361], [9.209, 6.753, 8.256], [0.376, 6.528, 6.438], [5.028, 0.92, 8.506], [3.814, 8.564, 17.38], [9.854, 1.72, 8.921], [5.696, 10.062, 8.007], [9.309, 6.097, 6.808], [1.32, 4.409, 7.419], [3.191, 7.99, 13.405], [7.361, 10.063, 21.136], [5.774, 7.04, 15.439], [2.108, 2.327, 22.902], [5.612, 3.698, 21.426], [9.023, 6.084, 19.024], [0.065, 2.17, 14.514], [3.863, 6.282, 22.529], [2.041, 8.623, 19.276], [2.111, 3.697, 21.429], [5.513, 9.856, 17.442], [9.11, 8.949, 21.429], [9.152, 0.888, 19.164], [5.614, 5.137, 22.953], [7.313, 1.884, 18.877], [0.355, 7.2, 18.8], [7.36, 7.537, 20.945], [0.363, 6.284, 22.529], [0.358, 7.536, 20.945], [9.111, 7.578, 22.902], [5.583, 6.109, 18.865], [2.007, 9.826, 17.507], [5.613, 10.387, 22.952], [2.128, 4.643, 17.424], [7.225, 1.839, 14.466], [0.307, 5.729, 17.31], [9.25, 3.431, 19.261], [2.108, 7.577, 22.904], [0.333, 8.512, 17.276], [2.11, 8.948, 21.43], [7.363, 6.283, 22.528], [3.856, 7.536, 20.946], [8.828, 10.358, 15.536], [0.361, 1.034, 22.527], [0.361, 10.061, 21.139], [0.366, 1.953, 18.865], [7.453, 5.806, 17.031], [5.359, 0.857, 18.817], [6.906, 3.596, 12.397], [0.357, 2.285, 20.943], [5.103, 4.555, 15.076], [0.316, 3.168, 17.137], [9.098, 4.586, 17.582], [7.315, 7.204, 18.913], [9.111, 10.387, 22.952], [3.855, 2.285, 20.943], [8.764, 2.78, 13.388], [0.363, 4.813, 21.139], [2.112, 10.386, 22.953], [1.992, 3.436, 19.227], [5.608, 2.328, 22.898], [2.21, 6.106, 18.883], [3.881, 7.252, 18.836], [2.114, 5.135, 22.954], [3.862, 1.034, 22.527], [9.108, 2.328, 22.898], [3.862, 4.812, 21.139], [5.609, 7.578, 22.901], [9.112, 3.699, 21.427], [7.502, 3.187, 17.369], [7.362, 1.035, 22.525], [3.86, 10.061, 21.139], [0.324, 0.543, 17.377], [3.71, 3.292, 17.309], [5.611, 8.949, 21.428], [3.79, 2.086, 18.874], [7.357, 2.288, 20.942], [5.603, 3.309, 19.318], [9.177, 9.929, 17.607], [9.112, 5.137, 22.952], [9.056, 8.619, 19.243], [7.362, 4.814, 21.137], [7.358, 0.277, 17.671], [3.704, 1.347, 14.22], [3.787, 0.376, 16.688], [9.438, 4.284, 15.255], [7.909, 4.884, 10.373], [4.003, 7.853, 11.991], [10.371, 6.381, 13.838], [5.113, 2.819, 13.68], [5.69, 8.646, 19.253], [5.643, 4.403, 17.406], [0.061, 10.275, 13.763]]}, "structure_after_r2SCAN": {"cell_angstrom": [10.5, 10.5, 28.0], "elements": "Si O O Si Si O O O O Si O O O Si O Si O Si O O O O Si O Si Si Si Si O O Si O O O Si Si Si Si O O O O Si O O O Si O O O O O O O O Si O O O O O O O O O Si O Si O Si O Si O O O Hf O O Hf O Hf Hf Hf O O Hf Hf O Hf O O O Hf O Hf O O O O O Hf Hf O O Hf O Hf O O O O O O Hf Hf O O Hf O O O O O Hf O Hf O O O Hf O Hf O O O Hf Hf O O Hf O O O O O O O O O La Dy O Dy La", "tags": "0111101011101010110111000111001100110100100001010011111111011110001000012122112121212112222112111121222122111121111221221211222222122112121121211111111111", "positions_angstrom": [[6.169, 8.598, 8.427], [1.98, 0.674, 18.927], [9.726, 3.098, 9.806], [4.259, 5.932, 15.297], [7.092, 6.934, 15.952], [3.147, 6.063, 6.668], [3.28, 6.495, 14.174], [7.966, 6.501, 5.925], [5.517, 8.045, 9.844], [7.747, 8.74, 12.489], [9.571, 4.28, 12.301], [3.481, 0.656, 8.088], [7.125, 8.145, 17.099], [1.668, 5.991, 7.358], [5.844, 10.182, 15.563], [1.436, 3.488, 6.059], [1.627, 10.08, 15.392], [3.199, -0.023, 15.071], [7.749, 8.847, 8.619], [3.887, 2.912, 11.912], [4.946, 1.202, 10.102], [3.687, 9.133, 14.256], [9.06, 3.06, 6.405], [9.16, 4.525, 7.049], [2.323, 1.757, 8.276], [9.385, 4.447, 10.674], [6.408, 4.478, 11.068], [0.058, 6.939, 9.284], [2.502, 4.258, 5.046], [5.231, 5.897, 5.268], [8.819, 9.373, 9.69], [9.21, 8.222, 12.964], [0.892, 1.212, 8.797], [1.892, 6.64, 8.838], [5.324, 7.371, 11.322], [0.111, 3.325, 15.475], [6.396, 6.218, 6.412], [7.181, 0.173, 14.835], [6.425, 4.864, 7.349], [9.197, 1.808, 7.438], [7.243, 9.944, 13.405], [5.918, 7.503, 7.268], [6.14, 3.351, 6.772], [2.119, 2.193, 6.723], [5.834, 2.175, 7.842], [2.996, 2.823, 9.338], [3.899, 4.96, 5.696], [6.53, 7.709, 12.362], [10.445, 3.09, 5.464], [4.702, 3.563, 6.023], [3.532, 5.794, 16.796], [8.308, 6.9, 14.973], [10.357, 5.742, 10.371], [9.186, 1.265, 12.451], [5.454, 5.762, 11.329], [4.263, 2.684, 10.395], [5.511, 3.665, 10.01], [9.143, 0.432, 9.541], [7.493, 2.953, 5.89], [1.432, 8.026, 13.252], [8.005, 9.343, 11.048], [10.221, 8.458, 9.773], [1.396, 4.289, 15.374], [9.209, 6.753, 8.256], [0.376, 6.528, 6.438], [5.028, 0.92, 8.506], [3.581, 8.43, 17.383], [9.854, 1.72, 8.921], [5.696, 10.062, 8.007], [9.309, 6.097, 6.808], [1.32, 4.409, 7.419], [3.044, 7.925, 13.372], [7.114, 9.866, 21.139], [5.554, 6.925, 15.444], [1.861, 2.13, 22.905], [5.365, 3.502, 21.43], [8.765, 5.911, 19.04], [-0.119, 2.089, 14.51], [3.616, 6.085, 22.532], [1.797, 8.459, 19.277], [1.864, 3.5, 21.432], [5.298, 9.718, 17.431], [8.864, 8.752, 21.432], [8.927, 0.726, 19.161], [5.367, 4.94, 22.956], [7.079, 1.726, 18.878], [0.11, 7.05, 18.803], [7.113, 7.34, 20.948], [0.116, 6.087, 22.532], [0.112, 7.339, 20.948], [8.864, 7.381, 22.906], [5.342, 5.949, 18.854], [1.78, 9.682, 17.506], [5.366, 10.19, 22.955], [1.898, 4.506, 17.439], [7.06, 1.784, 14.468], [0.067, 5.584, 17.351], [9.015, 3.26, 19.261], [1.862, 7.38, 22.908], [0.107, 8.362, 17.274], [1.864, 8.751, 21.434], [7.116, 6.087, 22.532], [3.609, 7.339, 20.949], [8.617, 10.262, 15.534], [0.115, 0.837, 22.53], [0.114, 9.864, 21.142], [0.133, 1.796, 18.859], [7.223, 5.665, 17.022], [5.123, 0.694, 18.823], [6.785, 3.605, 12.424], [0.111, 2.088, 20.946], [4.872, 4.449, 15.075], [0.097, 3.035, 17.129], [8.855, 4.436, 17.587], [7.077, 7.049, 18.905], [8.864, 10.19, 22.956], [3.608, 2.088, 20.946], [8.584, 2.754, 13.386], [0.116, 4.616, 21.143], [1.865, 10.189, 22.956], [1.754, 3.269, 19.238], [5.362, 2.132, 22.901], [1.985, 5.95, 18.895], [3.648, 7.105, 18.826], [1.867, 4.939, 22.957], [3.615, 0.838, 22.53], [8.862, 2.132, 22.902], [3.615, 4.615, 21.142], [5.362, 7.381, 22.904], [8.865, 3.502, 21.43], [7.259, 3.041, 17.381], [7.115, 0.838, 22.529], [3.614, 9.864, 21.142], [0.102, 0.399, 17.379], [3.472, 3.162, 17.317], [5.364, 8.752, 21.431], [3.56, 1.928, 18.867], [7.11, 2.091, 20.945], [5.356, 3.146, 19.317], [8.949, 9.786, 17.598], [8.866, 4.94, 22.956], [8.82, 8.449, 19.24], [7.116, 4.617, 21.14], [7.13, 0.119, 17.702], [3.519, 1.288, 14.269], [3.573, 0.248, 16.704], [9.21, 4.171, 15.269], [7.845, 4.881, 10.401], [3.894, 7.816, 11.974], [10.201, 6.327, 13.816], [4.974, 2.726, 13.699], [5.454, 8.48, 19.253], [5.405, 4.262, 17.396], [-0.078, 10.253, 13.699]]}, "notes_on_the_results": {"known_limit": "Where our DFT code holds a lanthanide's 4f shell in the core, it uses pslibrary's PAW files with an added f projector. That projector was set by agreement with VASP, so a repeat in VASP isn't wholly independent. "}, "run_times": ["melt and quench of 2 cells with the learned potential PET-MAD, 64 runs (154 atoms): 1,974 to 5,751 s each on 4 vCPUs (AMD EPYC, Intel Xeon).", "r²SCAN relaxation in our DFT code, 128 runs (154 atoms): 101 to 719 s each on 16 vCPUs (AMD EPYC, Intel Xeon).", "HSE06 single point in our DFT code, 4 runs (154 atoms): 476 to 935 s each on 16 vCPUs (AMD EPYC, Intel Xeon)."]}